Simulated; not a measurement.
{"formula": "MgNi2Zn", "space_group": "Fm-3m", "property": "Bader charges", "method": {"name": "r²SCAN, with Bader's analysis of the density", "program": "our DFT code", "known_error": "In our tests on over 100 crystals, our DFT code's and VASP's mean charges of an element differed by 0.01 e in the median, and by about 0.3 e at most, in perchlorates, where our DFT code's match a calculation with all the electrons."}, "notes": ["A Bader charge is not an oxidation state: in a salt it's usually smaller, and in an alloy it also counts how the atoms share the space.", "Our own script averages the atoms' charges, and gives any maximum of the density on a bond between two like atoms of a non-metal or metalloid to those atoms.", "Electrons between the atoms, as in an electride, count as an atom's unless the density has a maximum there."], "caution": "The crystal's structure or ground state is in some doubt; see the notes after the results.", "structure": {"cell": {"a": 5.836}, "sites": [["Mg", "4a", 0, 0, 0], ["Ni", "8c", 0.25, 0.25, 0.25], ["Zn", "4b", 0.5, 0.5, 0.5]], "relaxed_in": "r²SCAN", "starting_structure": "a calculated one from the Alexandria database"}, "values": {"mean_charges_e": {"Mg": 1.58, "Ni": -0.75, "Zn": -0.08}, "mean_basin_volumes_Å3": {"Mg": 5.0, "Ni": 15.7, "Zn": 13.3}}, "ground_state": {"method": "r²SCAN", "program": "our DFT code", "energy_above_hull_meV_per_atom": 50, "magnetic_order": "ferromagnetic"}, "notes_on_the_results": {"notes": ["The remaining notes are on the crystal's structure and ground state.", "DFT often gives a metal weak moments that the real one lacks, so this one's may not be real."]}, "run_times": {"this_property": ["Our DFT code, r²SCAN single point with Bader charges (4 atoms, 16×16×16 k-mesh, spin-polarised): 48 s on 4 vCPUs (Intel Xeon)."]}}